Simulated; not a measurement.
{"series": "Capture at the levels of Cl_C–v_C in 4H-SiC", "what_changes": "the charge", "about": "These values are gathered from the members' own records, and the series may have further members that aren't given here. A pair of members is compared in the methods that have both. The methods disagree on it if two put it in opposite orders, each by more than any stated margin, and it's otherwise too close to tell if one is within that margin. Signs are counted likewise. A percentage is null where the mean size is within the margin. Agreement between methods doesn't show that they're right.", "quantities": [{"quantity": "the level above the valence band, in eV", "methods_and_checks": ["DFT, in supercells of 120 to 224 sites, with the screened hybrid HSE06, r²SCAN with 1/ε∞ of exact exchange (DD-r²SCAN), the middle-range hybrid HISS and plain r²SCAN. Each has its own band edges and its own curves, along the line between the two charges' minima. A small v is a vacancy. HSE06's levels passed their lab check, missing 55 measured ones, mostly in Si, Ge and GaN, by 0.13 eV on average (10% of the gap), while HISS's and r²SCAN's failed it. HSE06's differences within a host missed by 0.14 eV, nearly their own mean size, its only three in oxides were about 0.4 eV too shallow, and no gate oxide or silicon nitride was checked."], "members": [{"member": "(+3/+2)", "note": "It lies on the quasi-cubic site of C and the quasi-cubic site of C. Its own record has further notes.", "HSE06": 0.98, "DD-r²SCAN": 1.05, "HISS": 1.28, "r²SCAN": 0.55}, {"member": "(+2/+1)", "note": "It lies on the hexagonal site of C and the hexagonal site of C. Its own record has further notes.", "HSE06": 1.31, "DD-r²SCAN": 1.43, "HISS": 1.6}, {"member": "(+1/0)", "note": "It lies on the hexagonal site of C and the hexagonal site of C.", "HSE06": 2.55, "DD-r²SCAN": 2.65, "HISS": 2.94, "r²SCAN": 2.07}, {"member": "(0/-1)", "note": "It lies on the hexagonal site of C and the hexagonal site of C. Its own record has further notes.", "HSE06": 2.82, "DD-r²SCAN": 3.01, "HISS": 3.23, "r²SCAN": 2.41}]}, {"quantity": "the mean of the two charges' relaxation energies, in eV", "methods_and_checks": ["DFT, in supercells of 120 to 224 sites, with the screened hybrid HSE06, r²SCAN with 1/ε∞ of exact exchange (DD-r²SCAN), the middle-range hybrid HISS and plain r²SCAN. Each has its own band edges and its own curves, along the line between the two charges' minima. A small v is a vacancy. These missed their lab check: 20 in HSE06, mostly in GaN, were too large by 0.17 eV on average (53% of their mean), as an offset and not a factor, though changes within a host were good to 28%."], "members": [{"member": "(+3/+2)", "note": "It lies on the quasi-cubic site of C and the quasi-cubic site of C. Its own record has further notes.", "HSE06": 0.6, "DD-r²SCAN": 0.61, "HISS": 0.66, "r²SCAN": 0.56}, {"member": "(+2/+1)", "note": "It lies on the hexagonal site of C and the hexagonal site of C. Its own record has further notes.", "HSE06": 0.5, "DD-r²SCAN": 0.54, "HISS": 0.59, "r²SCAN": 0.48}, {"member": "(+1/0)", "note": "It lies on the hexagonal site of C and the hexagonal site of C.", "HSE06": 0.57, "DD-r²SCAN": 0.68, "HISS": 0.7, "r²SCAN": 0.58}, {"member": "(0/-1)", "note": "It lies on the hexagonal site of C and the hexagonal site of C. Its own record has further notes.", "HSE06": 0.48, "DD-r²SCAN": 0.52, "HISS": 0.57, "r²SCAN": 0.44}], "agreement": {"margin": 0.03, "all methods": {"on_each_member's_sign": {"agree": 4, "disagree": 0}, "on_each_pair's_order": {"agree": 4, "disagree": 0}}, "DD-r²SCAN against HSE06": {"on_each_member's_sign": {"agree": 4, "disagree": 0}, "on_each_pair's_order": {"agree": 4, "disagree": 0}, "mean_difference": 0.05, "mean_absolute_difference_as_percent_of_the_mean_size": 9.3, "mean_absolute_difference_in_changes_between_members_as_percent_of_their_mean_size": 69.8}, "HISS against HSE06": {"on_each_member's_sign": {"agree": 4, "disagree": 0}, "on_each_pair's_order": {"agree": 4, "disagree": 0}, "mean_difference": 0.0925, "mean_absolute_difference_as_percent_of_the_mean_size": 17.2, "mean_absolute_difference_in_changes_between_members_as_percent_of_their_mean_size": 48.8}, "r²SCAN against HSE06": {"on_each_member's_sign": {"agree": 4, "disagree": 0}, "on_each_pair's_order": {"agree": 4, "disagree": 0}, "mean_difference": -0.0225, "mean_absolute_difference_as_percent_of_the_mean_size": 5.1, "mean_absolute_difference_in_changes_between_members_as_percent_of_their_mean_size": 39.5}}}, {"quantity": "the classical barrier to capturing an electron, in eV, where the level is in the gap and the curves give one under 2.5", "methods_and_checks": ["DFT, in supercells of 120 to 224 sites, with the screened hybrid HSE06, r²SCAN with 1/ε∞ of exact exchange (DD-r²SCAN), the middle-range hybrid HISS and plain r²SCAN. Each has its own band edges and its own curves, along the line between the two charges' minima. A small v is a vacancy. These missed their lab check: half of 16 in HSE06 were 0.12 to 2.3 eV where the measured activation energy is under 0.09, so a high one doesn't show that the real capture is slow."], "members": [{"member": "(+3/+2)", "note": "It lies on the quasi-cubic site of C and the quasi-cubic site of C. Its own record has further notes. HSE06's, DD-r²SCAN's, HISS's and r²SCAN's rest on an extended curve."}, {"member": "(+2/+1)", "note": "It lies on the hexagonal site of C and the hexagonal site of C. Its own record has further notes. HSE06's rests on an extended curve."}, {"member": "(+1/0)", "note": "It lies on the hexagonal site of C and the hexagonal site of C. HSE06's, DD-r²SCAN's, HISS's and r²SCAN's rest on an extended curve.", "HSE06": 0.03, "DD-r²SCAN": 0.03, "HISS": 0.01, "r²SCAN": 0.0}, {"member": "(0/-1)", "note": "It lies on the hexagonal site of C and the hexagonal site of C. Its own record has further notes.", "HSE06": 0.01, "DD-r²SCAN": 0.0, "HISS": 0.0, "r²SCAN": 0.03}]}, {"quantity": "the classical barrier to capturing a hole, in eV, where the level is in the gap and the curves give one under 2.5", "methods_and_checks": ["DFT, in supercells of 120 to 224 sites, with the screened hybrid HSE06, r²SCAN with 1/ε∞ of exact exchange (DD-r²SCAN), the middle-range hybrid HISS and plain r²SCAN. Each has its own band edges and its own curves, along the line between the two charges' minima. A small v is a vacancy. These missed their lab check: half of 16 in HSE06 were 0.12 to 2.3 eV where the measured activation energy is under 0.09, so a high one doesn't show that the real capture is slow."], "members": [{"member": "(+3/+2)", "note": "It lies on the quasi-cubic site of C and the quasi-cubic site of C. Its own record has further notes.", "HSE06": 0.09, "r²SCAN": 0.0}, {"member": "(+2/+1)", "note": "It lies on the hexagonal site of C and the hexagonal site of C. Its own record has further notes."}, {"member": "(+1/0)", "note": "It lies on the hexagonal site of C and the hexagonal site of C. HSE06's and HISS's rest on an extended curve."}, {"member": "(0/-1)", "note": "It lies on the hexagonal site of C and the hexagonal site of C. Its own record has further notes. HSE06's is over 2.5. r²SCAN's rests on an extended curve."}]}]}